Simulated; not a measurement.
{"formula": "CuV(PO4)2", "space_group": "P2_1/m", "property": "band gap and magnetic moments under pressure", "method": {"name": "r²SCAN, from cells of slightly less and more volume with the shape and atoms relaxed, at 0 K", "program": "dft", "known_error": "In our tests of r²SCAN on nine mostly stiff crystals without moments, the gap's dE/d ln V was on average 1.0 eV from the measured one and its dE/dP 7 meV per GPa, though a soft crystal's error per GPa can be many times that, and those tests say nothing of a magnet's slopes."}, "notes": ["The remaining notes are on the crystal's structure and ground state.", "r²SCAN binds monovalent Cu in oxides too weakly against divalent Cu and the metal, by about 0.1 eV for each Cu atom in our test against measurement. So it makes Cu₂O unstable against CuO and Cu, though the real one is stable.", "r²SCAN can choose the wrong magnetic order, or give one to a crystal that really has none."], "caution": "Some of these results are doubtful; see the notes after them.", "structure": {"cell": {"a": 4.779, "b": 5.818, "c": 9.715, "beta": 92.8}, "sites": [["Cu", "2e", 0.1052, 0.25, 0.2132], ["V", "2e", 0.4352, 0.25, 0.7179], ["P", "2e", 0.5929, 0.25, 0.4105], ["P", "2e", 0.8855, 0.25, 0.9031], ["O", "2e", 0.1924, 0.25, 0.8678], ["O", "2e", 0.2777, 0.25, 0.3897], ["O", "2e", 0.6775, 0.25, 0.5645], ["O", "2e", 0.857, 0.25, 0.0564], ["O", "4f", 0.2838, 0.5518, 0.1711], ["O", "4f", 0.2773, 0.5344, 0.6596]], "relaxed_in": "r²SCAN", "starting_structure": "a calculated one from the Materials Project"}, "values": {"gap_slope_with_pressure_meV_per_GPa": -22.6, "gap_slope_with_log_volume_eV": 1.09, "least_direct_gap_slope_with_log_volume_eV": 0.97, "log_moment_slope_with_log_volume": -0.01, "hydrostatic_bulk_modulus_GPa": 48.3}, "ground_state": {"method": "r²SCAN", "program": "dft", "energy_above_hull_meV_per_atom": 35, "band_gap_eV": 0.6, "magnetic_order": "antiferromagnetic", "kind_of_order_is_decided_in_this_method": false}, "notes_on_the_results": {"notes": ["With 2% less and more volume (steps of 0.02 in ln V), and the shape and atoms relaxed, in the same magnetic order, the pressure changes by +1.07 and −0.86 GPa, which is a bulk modulus of 48.3 GPa. Each 1% of volume changes a by 0.38%, b by 0.28% and c by 0.36%, and the angles too.", "The r²SCAN gap changes by −19 meV when squeezed and by +25 meV when stretched, so dE/d ln V is 1.09 eV and dE/dP is −22.6 meV per GPa.", "The least direct gap changes by −16 meV when squeezed and by +23 meV when stretched, so its dE/d ln V is 0.97 eV and its dE/dP is −20.0 meV per GPa.", "The integral of the spin density's size, which is 0.18 μB per atom, changes by +0.05% when squeezed and by +0.02% when stretched, so d ln m/d ln V is −0.01.", "A slope of under 1 eV in the volume is within the method's error, so even its sign is unsure.", "The remaining notes are on the crystal's structure and ground state.", "The magnetic order is undecided, since the lowest states are too close to rank with confidence.", "Without a U, the gap in r²SCAN of a compound with moments on an open d shell can be several times too narrow."]}, "run_times": {"this_property": ["r²SCAN relaxation in a fixed cell, 7 runs (48 atoms, 84 k-points, spin-polarised): from 60 s (4 steps) to 9.4 min (7 steps) on 16 vCPUs, summing to 23 min.", "r²SCAN single point with band energies, 3 runs (48 atoms, 84 k-points, bands at 39 k-points, spin-polarised): 41 to 59 s each on 16 vCPUs (Intel Xeon), summing to 2.6 min.", "Together these used 6.7 vCPU-hours."]}}